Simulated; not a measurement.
{"formula": "ScCo4Cu", "space_group": "F-43m", "property": "magnetocrystalline anisotropy and orbital moments", "method": {"name": "r²SCAN with spin–orbit coupling, by second variation with a local stand-in for r²SCAN's exchange–correlation kernel in the spins' response", "program": "dft", "known_error": "We haven't tested its orbital moments against measurements."}, "notes": ["Orbital moments are means over a site's atoms, within atomic spheres, in second variation, and positive where parallel to the atom's spin.", "The finest k-mesh has 512 points, with 54 empty bands and a smearing of 0.1 eV.", "The remaining notes are on the crystal's structure and ground state.", "r²SCAN puts the magnetic metals Cr, Fe and Co too low in energy beside many of their compounds, so one that has been made can seem unstable, most of all where that element is among its competing phases.", "r²SCAN can give a metal moments that are too large, or that the real one lacks, and can choose the wrong order."], "structure": {"cell": {"a": 6.726}, "sites": [["Sc", "4a", 0, 0, 0], ["Co", "16e", 0.625, 0.625, 0.625], ["Cu", "4c", 0.25, 0.25, 0.25]], "relaxed_in": "r²SCAN", "starting_structure": "a calculated one from the Alexandria database"}, "values": {"anisotropy_constant_MJ_per_m3": null, "spin_magnetisation_T": 0.95, "orbital_moments_μB": {"spins along a": {"Sc": -0.011, "Co": 0.078}}}, "ground_state": {"method": "r²SCAN", "program": "dft", "energy_above_hull_meV_per_atom": 71, "magnetic_order": "ferromagnetic"}, "notes_on_the_results": {"notes": ["Spin–orbit coupling is added to the collinear state by second variation. In r²SCAN the spin moments within atomic spheres are Sc −0.38, Co 1.83 μB.", "The crystal and its order are cubic, so to second order in the coupling no direction is favoured. The fourth-order constant that is left isn't calculated. In a metal it is usually some hundredths of a MJ/m³, but can be much more where an atom has a large orbital moment."]}, "run_times": {"this_property": ["r²SCAN single point with force-theorem magnetic anisotropy (6 atoms, 8×8×8 k-mesh, spin-polarised): 39 s on 4 vCPUs (AMD EPYC)."]}}